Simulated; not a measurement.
{"formula": "Bi2Te3", "space_group": "C2/m", "property": "point defect", "of": {"defect": "Sb on Te's site", "site": ["Te", "4i", 0.4288, 0, 0.1387]}, "method": {"name": "HSE06 supercell at one k-point, with the atoms held where r²SCAN+rVV10 left them after a search in PBEsol, and corrected for its size", "program": "VASP 6.6.1, with our DFT code for the band gap and the permittivities, and pydefect 0.10.1 for the correction", "known_error": "Only two deep acceptors' levels were checked, which were 0.06 and 0.13 eV deeper than measured."}, "notes": ["Only the nearest neighbours are listed, so longer bonds may be left out.", "A shallow level's depth isn't the hybrid's own, since the model takes its mass and permittivity from the study in r²SCAN.", "The remaining notes are on the crystal's structure and ground state.", "Without spin–orbit coupling, the gap in r²SCAN+rVV10 of a compound of Pb, Bi or Po can be far wider than the real one, as it is in PbTe and Bi₂Te₃.", "With spin–orbit coupling a gap in r²SCAN+rVV10 is usually too narrow, so it needn't be nearer the real one than the gap without."], "caution": "Some of these results are doubtful; see the notes after them.", "structure": {"cell": {"a": 15.743, "b": 4.322, "c": 10.221, "beta": 94.42}, "sites": [["Bi", "4i", 0.0225, 0, 0.2891], ["Bi", "4i", 0.2319, 0, 0.6937], ["Te", "4i", 0.1737, 0, 0.1364], ["Te", "4i", 0.3641, 0, 0.5049], ["Te", "4i", 0.4288, 0, 0.1387]], "relaxed_in": "r²SCAN+rVV10", "starting_structure": "a calculated one from the Materials Cloud three-dimensional crystals database, as copied in the data set Massive Atomic Diversity"}, "values": {"host_band_gap_eV": 0.54, "stable_charges": [1, 0], "transition_levels": [{"charges": "+1/0", "above_valence_band_eV": 0.54, "below_conduction_band_eV": 0.0, "kind": "shallow donor"}]}, "ground_state": {"method": "r²SCAN+rVV10", "program": "our DFT code", "energy_above_hull_meV_per_atom": 66, "magnetic_order": "none"}, "notes_on_the_results": {"notes": ["Charges from +1 to −1 were calculated, in a supercell of 50 atoms whose images lie 10.2 Å apart. There, at one mean-value k-point, away from Γ, VASP relaxed nine defect structures with PBEsol, and then, with r²SCAN+rVV10, the best at each charge that the defect held. A relaxation stops, often at its first step in the second functional, once it is predicted to gain under 4 meV more in the first or 8 meV in the second, and that gain is counted. One that runs out of steps may have up to 50 meV left. The size correction (after Kumagai and Oba) uses a static permittivity of 20 to 104 by axis, from our DFT code's perturbation theory with r²SCAN. That functional gives this crystal a direct gap of only 0.52 eV, so the permittivity is a rough one, from a coarse k-mesh that avoids the points of high symmetry. Of three sites it is on the one that is lowest at a charge of −1, by 0.04 and 0.24 eV in PBEsol. Its other charges were started only there, and on another site its levels may differ.", "VASP then ran HSE06 on three of the defect's structures and on the perfect cell, with the atoms held. Those are the states that were stable in r²SCAN or might become so, and the hybrid hasn't tested any other charge. The valence-band top is the perfect cell's highest level, moved by r²SCAN's step from its k-point to the true top, and the gap of 0.5 eV is HSE06's by our DFT code. Spin–orbit coupling is left out, and may narrow that gap by up to about 1 eV.", "As the Fermi level rises through the gap, the defect's charge goes from +1 to 0. (+1/0) is shallow: no deeper state of its electron was found, and a hydrogen-like model with a calculated band mass of 0.15 free-electron masses binds it by under 0.01 eV. No negative state was found to be stable in the gap (though the crossing (+1/−1) lies only 0.10 eV inside the conduction band).", "Counting from the valence-band top, the study from r²SCAN+rVV10's energies, in the same gap, has (+1/0) shallow, under 0.01 eV from the conduction-band bottom by a hydrogen-like model.", "At a charge of +1, it has 1 Te at 2.81 Å and 2 Bi at 3.02 Å, where Te had 2 Bi at 2.98 Å, and lies 0.4 Å off the site.", "The remaining notes are on the crystal's structure and ground state.", "The crystal lies 66 meV per atom above another structure of this formula, a measured one (COD 9012064) in space group R-3m."]}, "run_times": {"this_property": ["Our DFT code, r²SCAN single point, 2 runs (10 atoms): 9 s (36 k-points) and 16 s (120 k-points) on 4 vCPUs (AMD EPYC).", "Our DFT code, r²SCAN single point with band energies, 3 runs (10 atoms, 81 k-points): from 9 s (bands at 47 k-points) to 14 s (bands at 132 k-points) on 16 vCPUs, summing to 35 s.", "Our DFT code, r²SCAN single point with band energies, 2 runs (10 atoms): 14 s (60 k-points, bands at 4 k-points) and 16 s (81 k-points, bands at 20 k-points) on 4 vCPUs (AMD EPYC).", "Our DFT code, HSE06 single point with band energies (10 atoms, 60 k-points, bands at 8 k-points): 5.0 min on 16 vCPUs (Intel Xeon).", "Our DFT code, r²SCAN DFPT permittivity and Born charges with their ground state (10 atoms, 30 k-points): 2.4 min on 16 vCPUs (AMD EPYC).", "Our DFT code, r²SCAN DFPT Γ-point phonons with their ground state (10 atoms, 30 k-points): 7.5 min on 16 vCPUs (AMD EPYC).", "pydefect, finite-size charge corrections, 10 runs: 2 to 3 s each on 4 vCPUs, summing to 25 s.", "Its runs, timed or not, include those on the perfect crystal, and the semilocal search for the defect's structures."]}}